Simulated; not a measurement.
{"formula": "SrPdSn3", "space_group": "I4mm", "property": "Mössbauer parameters", "of": {"nucleus": "119Sn"}, "method": {"name": "r²SCAN", "program": "dft", "known_error": "In our tests its isomer shifts missed 27 measured ones by 0.12 mm/s on average, and its splittings were typically a quarter off, and too large for tin(II)."}, "notes": ["The parameters are for atoms at rest. The splitting has the sign of eQVzz, for the excited nucleus's tabulated quadrupole moment Q of −132 mb (Stone, IAEA, INDC(NDS)-0833, 2021). A site's number counts its element's sites in the structure's order.", "The isomer shift is against CaSnO₃ or SnO₂, from the density at the nucleus by a straight line that is fitted to measured shifts. How well it ranks similar crystals hasn't been tested.", "Spin–orbit coupling is left out, which can move the gradients at and beside Sn. In our tests it moved some heavy elements' by next to nothing, and Bi's in Bi₂Se₃ by over half."], "structure": {"cell": {"a": 4.831, "c": 11.287}, "sites": [["Sr", "2a", 0, 0, 0], ["Pd", "2a", 0, 0, 0.3533], ["Sn", "2a", 0, 0, 0.5847], ["Sn", "4b", 0, 0.5, 0.2497]], "relaxed_in": "r²SCAN", "starting_structure": "a measured one from the Crystallography Open Database"}, "values": {"sites": {"Sn1": {"isomer_shift_mm_per_s": 2.11, "quadrupole_splitting_mm_per_s": 0.8, "Vzz_1e21_V_per_m2": -9.63, "asymmetry": 0, "Vzz_axis": "along c (towards a neighbouring Pd)"}, "Sn2": {"isomer_shift_mm_per_s": 2.24, "quadrupole_splitting_mm_per_s": -1.36, "Vzz_1e21_V_per_m2": 16.4, "asymmetry": 0.14, "Vzz_axis": "at right angles to c"}}, "mean_isomer_shift_mm_per_s": 2.2}, "ground_state": {"method": "r²SCAN", "program": "dft", "energy_above_hull_meV_per_atom": 0, "magnetic_order": "none"}, "notes_on_the_results": {"notes": ["By Löwdin's projections, Sn1's valence shell holds 1.40 s and 2.73 p electrons, of which the p orbital along the axis of Vzz holds 0.97 electrons, and the two across it 0.88 each on average; Sn2's valence shell holds 1.47 s and 2.59 p electrons, of which the p orbital along the axis of Vzz holds 0.72 electrons, and the two across it 0.94 each on average. These counts move charge from anions to cations, so they compare only between sites with like neighbours, and to about 0.03 electron. They can explain a change of tens of percent in a gradient, but no smaller one. In a few test crystals an s electron was worth about +3.6 mm/s of shift, and a p electron −0.4."]}, "run_times": {"this_property": ["r²SCAN single point with electric field gradients, 2 runs (5 atoms): 23 s (1,600 k-points) and 39 s (3,200 k-points) on 4 vCPUs (AMD EPYC).", "r²SCAN single point (5 atoms, 600 k-points): 15 s on 4 vCPUs (AMD EPYC).", "Together these used 5.1 vCPU-minutes."]}}